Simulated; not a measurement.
{"formula": "Rb2Li2GeO4", "space_group": "P-1", "property": "electronic permittivity and Born charges", "method": {"name": "HSE06 perturbation theory, with the ions held, on the structure from r²SCAN", "program": "dft", "known_error": "In our tests of HSE06 on 19 crystals without moments, the electronic permittivity was typically 2% from the measured one, and at worst 35% too low."}, "notes": ["The indices and the reflectance, at normal incidence, hold well below the gap and above the vibrations, and the polarisability is by Clausius and Mossotti's relation. A single permittivity is a mean over directions, and the single index and the reflectance follow from the mean electronic permittivity. The principal indices are listed lowest first, and the birefringence is their spread.", "Tensors have x along a and y in the plane of a and b, and a Born tensor is that of the atom at its site's listed position, with a row for each direction of the field. An element's sites are numbered in the structure's order.", "The structure's stability wasn't tested in HSE06.", "The remaining notes are on the crystal's structure and ground state.", "The gap in r²SCAN is typically 20 to 30% too narrow, by our tests."], "structure": {"cell": {"a": 5.596, "b": 5.727, "c": 8.802, "alpha": 83.55, "beta": 74.19, "gamma": 85.35}, "sites": [["Rb", "2i", 0.0275, 0.1505, 0.2695], ["Rb", "2i", 0.2867, 0.7236, 0.0217], ["Li", "2i", 0.195, 0.5898, 0.4203], ["Li", "2i", 0.4273, 0.1836, 0.4392], ["Ge", "2i", 0.3556, 0.3148, 0.7235], ["O", "2i", 0.1327, 0.3595, 0.6103], ["O", "2i", 0.2285, 0.2015, 0.9179], ["O", "2i", 0.401, 0.8673, 0.3916], ["O", "2i", 0.4874, 0.4284, 0.2779]], "relaxed_in": "r²SCAN", "starting_structure": "a calculated one from the Materials Project"}, "values": {"electronic_permittivity": 2.66, "refractive_index": 1.63, "principal_refractive_indices": [1.618, 1.637, 1.642], "birefringence": 0.024, "reflectance_below_the_gap": 0.058, "electronic_polarisability_Å3_per_formula_unit": 11.5, "electronic_permittivity_tensor": [[2.68, -0.01, 0.01], [-0.01, 2.63, 0.02], [0.01, 0.02, 2.69]], "born_charges_e": [{"site": "Rb1", "mean": 1.28, "tensor": [[1.29, 0, -0.01], [-0.01, 1.31, 0], [-0.02, 0.02, 1.24]]}, {"site": "Rb2", "mean": 1.2, "tensor": [[1.25, -0.07, 0.01], [-0.07, 1.18, 0.04], [-0.01, -0.01, 1.18]]}, {"site": "Li1", "mean": 0.99, "tensor": [[1.19, -0.06, -0.02], [0, 0.81, -0.11], [-0.02, -0.13, 0.95]]}, {"site": "Li2", "mean": 0.97, "tensor": [[0.76, 0, -0.01], [0.03, 1.11, -0.02], [0.06, 0.09, 1.04]]}, {"site": "Ge", "mean": 2.73, "tensor": [[2.73, 0.07, -0.03], [0.08, 2.56, 0], [0.01, 0.02, 2.89]]}, {"site": "O1", "mean": -1.83, "tensor": [[-2.21, 0.15, -0.37], [0.13, -1.47, 0.13], [-0.34, 0.1, -1.79]]}, {"site": "O2", "mean": -1.77, "tensor": [[-1.6, -0.08, 0.15], [-0.07, -1.55, 0.22], [0.14, 0.25, -2.17]]}, {"site": "O3", "mean": -1.79, "tensor": [[-1.73, 0.27, 0.23], [0.28, -1.93, -0.31], [0.17, -0.32, -1.7]]}, {"site": "O4", "mean": -1.78, "tensor": [[-1.67, -0.29, 0.06], [-0.37, -2.01, 0.06], [0.02, -0.01, -1.64]]}]}, "ground_state": {"method": "r²SCAN", "program": "dft", "energy_above_hull_meV_per_atom": 0, "magnetic_order": "none"}, "run_times": {"this_property": ["HSE06 single point (18 atoms, 12 k-points): 10 s on 16 vCPUs (AMD EPYC).", "HSE06 DFPT permittivity and Born charges with their ground state (18 atoms, 12 k-points, further k-points of its own for the field's response): 60 s on 16 vCPUs (AMD EPYC).", "Together these used 19 vCPU-minutes."]}}